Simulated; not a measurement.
{"material": "amorphous Al₄₈La₂₃B₁₆Si₁₃ oxynitride with 31% N", "nominal_atomic_percent": {"Al": 20.38, "B": 6.79, "La": 9.77, "N": 17.84, "O": 39.7, "Si": 5.52}, "how_its_cells_were_made": "The learned potential PET-MAD-S 1.6 cooled 6 melts of about 100 atoms (starting temperature 3800 to 4200 K) at 100 to 110 K/ps, with its pressure corrected to DFT's, to 45% of their starting temperature, and then to 300 K in a few ps. VASP, in r²SCAN+rVV10 without spin, then relaxed each glass's atoms and volume at 0 K. Springs kept the hot anions from pairing. So fast a quench leaves more disorder than a real glass has, and the composition may really crystallise or unmix.", "caution": "Some of these results are doubtful; see the notes after them.", "cell": "Number 3 of 6. One cell's values scatter about the glass's.", "atoms_in_the_cell": {"Al": 20, "B": 7, "La": 10, "N": 17, "O": 40, "Si": 5}, "structure": {"method": "A learned potential's quench, last relaxed in r²SCAN+rVV10 by our DFT code.", "cubic_cell_side_angstrom": 10.619, "positions_angstrom": {"Al": [[3.54, 4.42, 3.73], [7.04, 2.65, 7.59], [10.59, 2.69, 5.93], [1.44, 0.03, 9.38], [1.94, 2.6, 10.5], [0.62, 7.89, 0.27], [7.93, 6.7, 4.46], [9.57, 1.63, 9.0], [5.07, 0.44, 8.21], [8.67, 9.31, 9.92], [6.94, 0.28, 10.57], [6.47, 5.61, 7.33], [2.26, 10.11, 1.49], [5.22, 6.04, 4.81], [10.0, 1.06, 1.02], [4.25, 0.81, 0.68], [1.09, 5.82, 8.65], [8.76, 7.6, 7.38], [7.76, 3.79, 4.75], [1.78, 1.48, 3.58]], "B": [[0.04, 8.45, 8.44], [7.94, 3.12, 1.78], [2.45, 6.86, 4.01], [5.92, 7.01, 0.48], [3.31, 5.27, 6.65], [0.33, 0.41, 6.85], [2.03, 5.22, 0.37]], "La": [[10.55, 9.31, 3.4], [8.21, 10.58, 6.17], [5.01, 3.85, 10.21], [0.38, 5.84, 5.97], [4.77, 1.58, 4.92], [3.6, 7.49, 9.63], [2.6, 9.35, 6.12], [8.9, 4.9, 9.82], [10.52, 4.1, 2.77], [5.46, 8.84, 2.95]], "N": [[0.98, 0.62, 2.12], [0.08, 7.16, 7.8], [9.39, 9.14, 8.22], [2.64, 5.88, 7.63], [5.21, 5.0, 3.17], [4.04, 1.43, 7.08], [9.45, 8.19, 0.55], [7.71, 2.63, 3.16], [1.09, 8.87, 9.36], [1.61, 0.49, 7.58], [8.73, 0.54, 10.29], [6.98, 6.72, 1.48], [7.05, 3.99, 1.08], [1.33, 6.3, 10.38], [0.52, 1.5, 10.1], [3.94, 4.82, 5.55], [9.92, 1.41, 7.11]], "O": [[2.1, 5.57, 3.55], [9.57, 5.75, 1.47], [7.16, 2.53, 5.84], [2.91, 10.47, 10.44], [9.09, 7.2, 5.65], [4.97, 9.41, 5.57], [6.71, 0.88, 7.74], [1.43, 7.63, 4.54], [10.62, 4.52, 8.31], [2.7, 2.86, 8.92], [3.38, 5.27, 0.32], [7.18, 8.63, 6.92], [4.88, 7.84, 0.89], [3.03, 2.77, 3.58], [3.5, 2.36, 0.74], [3.74, 7.27, 4.16], [6.88, 5.25, 5.63], [0.34, 2.22, 4.26], [1.64, 2.99, 6.46], [5.73, 6.26, 9.97], [6.43, 0.69, 1.62], [0.15, 10.13, 5.8], [6.81, 0.16, 4.11], [8.93, 0.27, 2.48], [3.9, 10.45, 2.12], [8.79, 7.68, 3.15], [2.65, 0.27, 4.54], [5.37, 0.96, 9.92], [1.56, 8.52, 1.66], [4.72, 9.27, 8.05], [6.93, 9.21, 10.2], [5.26, 6.92, 6.9], [1.35, 4.05, 0.78], [7.93, 5.18, 3.45], [9.52, 4.04, 5.32], [9.22, 2.81, 1.22], [7.91, 6.23, 8.1], [8.32, 2.89, 8.78], [6.35, 7.39, 4.42], [6.04, 4.06, 8.04]], "Si": [[7.51, 0.96, 2.87], [5.59, 8.53, 6.8], [8.68, 7.13, 1.59], [2.5, 2.05, 7.49], [6.63, 5.16, 2.29]]}}, "density": {"method": "The volume that VASP's r²SCAN+rVV10 gave after the learned potential's quench.", "known_error": "It was 4% from the measured density (root mean square) in 45 oxide glasses and dense films.", "g_per_cm3": 4.19}, "thermal_conductivity": {"method": "Calculated by the harmonic theory of Allen and Feldman, in r²SCAN+rVV10 without spin, by our plane-wave PAW DFT code. That relaxed the cell's atoms again at its volume, to 0.003 eV/Å, and found its force constants by perturbation theory, at 500 eV and Γ. They were interpolated to 4×4×4 wavevectors, with the long-ranged forces of the Born charges. A mode's diffusivity sums its couplings to the others by the heat flux, and we gave that sum's delta function a Gaussian's standard deviation of 1.4 meV, which is four spacings of the lower half of the modes. The modes have Bose–Einstein statistics, and the structure is frozen at every temperature. Anharmonicity, the long free paths of sound waves, any electrons' heat and a film's interfaces are left out.", "known_error": "It usually reads low, and it failed its check on films. For about 55 bulk oxide glasses at room temperature, it gave a median 0.8 of the measured value, and 0.65 to 1.1 for eight in ten. About a quarter of those were measured as diffusivities, which we multiplied by our own heat capacities. For 19 oxide and nitride films the median was 0.8 too, but that range was 0.5 to 1.6, and it predicted the changes between one laboratory's films no better than assuming none. In–Zn and In–Ga–Zn oxides read 0.45 to 0.75, and no oxide of Hf or Zr could be checked. Other temperatures are nearly unchecked, and the cold values can be much lower still, as Si₃N₄'s was at 100 K.", "at_300_k_w_per_m_k": 0.826, "along_x_y_and_z_at_300_k_w_per_m_k": [0.867, 0.776, 0.834], "by_temperature_w_per_m_k": {"100 K": 0.373, "150 K": 0.542, "200 K": 0.668, "250 K": 0.759, "300 K": 0.826, "400 K": 0.913, "500 K": 0.964, "600 K": 0.995}}, "dielectric_response": {"method": "Perturbation theory in r²SCAN+rVV10 by our DFT code, on a shifted 2×2×2 mesh, with the ions' part from the harmonic modes at Γ. One soft mode can dominate that part in a cell.", "known_error": "These weren't themselves checked against measurements. In 356 oxide cells both constants were a median 2% above those of a method in VASP, whose static constant erred by about 25% against measured oxides. That one was 1.6 to 1.8 times too high for five of nine films with much La or Zr, and only 0.4 to 0.6 of the four highest measured constants, those of Nb₂O₅, SrTa₂O₆, LaLuO₃ and a bismuth borate.", "electronic_dielectric_constant": 3.72, "static_dielectric_constant": 15.1, "mean_born_charges_e": {"Al": 2.72, "B": 1.99, "La": 4.09, "N": -2.39, "O": -2.11, "Si": 3.19}}, "notes_on_the_results": {"caution": ["In this cell, as last relaxed in r²SCAN+rVV10 by our DFT code, boron has only two neighbours within 2 Å at 1 of 7 sites. The learned potential's fast quench often leaves such atoms, which a real glass needn't have. In r²SCAN+rVV10, cells with them typically have a harmonic mode at 1,800 to 2,100 cm⁻¹, which cells without them lack."]}, "run_times": ["r²SCAN+rVV10 relaxation, perturbation theory with a field and Allen–Feldman sums in our DFT code (99 atoms): 396 s on 16 vCPUs (AMD EPYC)."]}